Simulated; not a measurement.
{"formula": "Ag2GeSbTe4", "space_group": "P2/m", "property": "Mössbauer parameters", "of": {"nucleus": "121Sb"}, "method": {"name": "r²SCAN+rVV10", "program": "dft", "known_error": "In our tests its isomer shifts missed 16 measured ones by 0.5 mm/s on average, and its quadrupole couplings missed 83 measured ones of various elements, three of them Sb's, by 10% in the median."}, "notes": ["The parameters are for atoms at rest. Velocities are for the γ ray of 37.13 keV. The coupling is eQVzz, for the ground level's tabulated quadrupole moment Q of −543 mb (Stone, IAEA, INDC(NDS)-0833, 2021).", "The isomer shift is against InSb, from the density at the nucleus by a straight line that is fitted to the measured shifts of 16 sites. In our tests that line put InSb itself at +0.47 mm/s, and not at zero. How well it ranks similar crystals hasn't been tested.", "Spin–orbit coupling is left out, which can move the gradients at and beside Sb and Te. In our tests it moved some heavy elements' by next to nothing, and Bi's in Bi₂Se₃ by over half."], "caution": "Some of these results are doubtful; see the notes after them.", "structure": {"cell": {"a": 7.293, "b": 4.213, "c": 7.269, "beta": 109.53}, "sites": [["Ag", "1a", 0, 0, 0], ["Ag", "1e", 0.5, 0.5, 0], ["Ge", "1f", 0, 0.5, 0.5], ["Sb", "1g", 0.5, 0, 0.5], ["Te", "2m", 0.2444, 0, 0.7535], ["Te", "2n", 0.24, 0.5, 0.2422]], "relaxed_in": "r²SCAN+rVV10", "starting_structure": "a calculated one from the Alexandria database"}, "values": {"sites": {"Sb": {"isomer_shift_mm_per_s": -4.88, "quadrupole_coupling_mm_per_s": 0.51, "Vzz_1e21_V_per_m2": -1.17, "asymmetry": 0.73, "Vzz_axis": "towards a neighbouring Te"}}}, "ground_state": {"method": "r²SCAN+rVV10", "program": "dft", "energy_above_hull_meV_per_atom": 18, "magnetic_order": "none"}, "notes_on_the_results": {"notes": ["At Sb, a coarser mesh of k-points changes the quadrupole coupling by 0.04 mm/s.", "By Löwdin's projections, Sb's valence shell holds 1.88 s and 2.79 p electrons, of which the p orbital along the axis of Vzz holds 0.93 electrons, and the two across it 0.93 each on average. These counts move charge from anions to cations, so they compare only between sites with like neighbours, and to about 0.03 electron. In our tests an imbalance of under 0.2 electron followed the gradient poorly. In a few test crystals an s electron was worth about −19 mm/s of shift, and a p electron +1."]}, "run_times": {"this_property": ["r²SCAN+rVV10 single point with electric field gradients, 2 runs (8 atoms): 21 s (960 k-points) and 46 s (1,936 k-points) on 16 vCPUs (AMD EPYC).", "r²SCAN+rVV10 single point (8 atoms, 420 k-points): 10 s on 16 vCPUs (AMD EPYC).", "Together these used 21 vCPU-minutes."]}}